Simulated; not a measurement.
{"formula": "Ca8N5", "space_group": "F-43m", "property": "Bader charges", "method": {"name": "r²SCAN, with Bader's analysis of the density", "program": "our DFT code", "known_error": "In our tests on over 100 crystals, our DFT code's and VASP's mean charges of an element differed by 0.01 e in the median, and by about 0.3 e at most, in perchlorates, where our DFT code's match a calculation with all the electrons."}, "notes": ["Sites are numbered by element in the order of the structure's list, and are given only where an element's atoms differ by 0.05 e or more.", "A Bader charge is not an oxidation state: in a salt it's usually smaller, and in an alloy it also counts how the atoms share the space.", "Our own script averages the atoms' charges, and gives any maximum of the density on a bond between two like atoms of a non-metal or metalloid to those atoms.", "Electrons between the atoms, as in an electride, count as an atom's unless the density has a maximum there.", "The remaining notes are on the crystal's structure and ground state.", "r²SCAN can give a metal moments that are too large, or that the real one lacks, and can choose the wrong order."], "caution": "The crystal's structure or ground state is in some doubt; see the notes after the results.", "structure": {"cell": {"a": 10.195}, "sites": [["Ca", "16e", 0.1349, 0.1349, 0.1349], ["Ca", "16e", 0.6093, 0.6093, 0.6093], ["N", "4a", 0, 0, 0], ["N", "16e", 0.3776, 0.3776, 0.3776]], "relaxed_in": "r²SCAN", "starting_structure": "a calculated one from the Alexandria database"}, "values": {"mean_charges_e": {"Ca": 1.35, "N": -2.05}, "charges_of_unlike_sites_e": {"Ca1": 1.41, "Ca2": 1.29, "N1": -2.12, "N2": -2.03}, "mean_basin_volumes_Å3": {"Ca": 16.0, "N": 24.7}, "electrons_outside_the_atoms_per_formula_unit": 0.54}, "ground_state": {"method": "r²SCAN", "program": "our DFT code", "energy_above_hull_meV_per_atom": 44, "magnetic_order": "ferromagnetic", "kind_of_order_is_decided_in_this_method": false}, "notes_on_the_results": {"notes": ["The density has maxima away from the nuclei, whose 0.54 electrons per formula unit belong to no atom.", "The basins leave out 5% of the cell, where the density is under 0.001 electrons per bohr³ or belongs to no atom.", "The remaining notes are on the crystal's structure and ground state.", "The magnetic order is undecided, since a rougher run with opposed spins, which are slight within the atomic spheres, ended near or below parallel spins and wasn't followed up.", "The ground state's bands, in r²SCAN, touch or overlap only slightly, and that functional can close a real gap."]}, "run_times": {"this_property": ["Our DFT code, r²SCAN single point with Bader charges (13 atoms, 7×7×7 k-mesh, spin-polarised): 53 s on 4 vCPUs (AMD EPYC)."]}}